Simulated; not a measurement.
{"formula": "YbNi", "space_group": "Pnma", "property": "surface energy and work function", "of": {"face": "(1 0 0)", "termination": "Yb, with Ni at 1.09 Å beneath it as cut"}, "method": {"name": "r²SCAN on a slab", "program": "dft", "known_error": "In our r²SCAN tests on four faces of Fe and Ni, work functions were 0.25 to 1.0 eV too low, and Fe's mean surface energy matched measurement; other magnets' are untested."}, "notes": ["The slab was started in the crystal's magnetic order, and no other was tried at the face.", "Its f electrons can settle in other orbitals than the crystal's, which isn't checked directly. In our tests that moved a metal's surface energy by about 0.1 J/m², and made an oxide's far too high.", "The surface stress is rough: in our test on one face of a metal, it went from 0.8 to 1.9 N/m with the mesh and the thickness.", "The moments are sizes, for each element's outermost atoms, however deep those lie. Each is within a sphere whose radius is about 0.4 of its atom's shortest bond, so a change in that bond at the face changes the value by that alone.", "The cut breaks 27.8 Yb–Ni (2.85 to 2.90 Å) and 18.6 Yb–Yb (3.53 Å) bonds per nm², for the two new faces together.", "The slab is bare and stoichiometric. A learned potential (PET-OMat) chose its cut and starting positions, from which r²SCAN relaxed it. A reconstruction may have been missed, and no other thickness was tried.", "The values leave out spin–orbit coupling.", "The remaining notes are on the crystal's structure and ground state.", "r²SCAN binds trivalent Yb too weakly, by about 0.6 eV for each Yb atom beyond its usual error, and divalent YbCl₂ by 0.4, in our tests against measurement. It also puts Yb's filled 4f levels too high, which narrows the gap of a compound of divalent Yb or closes it."], "caution": "The crystal's structure or ground state is in some doubt; see the notes after the results.", "structure": {"cell": {"a": 7.305, "b": 3.94, "c": 5.469}, "sites": [["Yb", "4c", 0.1786, 0.25, 0.1206], ["Ni", "4c", 0.0295, 0.25, 0.6087]], "relaxed_in": "r²SCAN", "starting_structure": "a calculated one from the Materials Project", "slab": {"atoms": 32, "thickness_A": 14.6, "surface_cell": {"a": 6.74, "b": 6.74, "gamma": 108.5}}}, "values": {"surface_energy_J_per_m2": 1.26, "work_function_eV": 2.49, "tensile_surface_stress_averaged_over_directions_N_per_m": 1.4, "outer_atoms_move_out_from_slab_middle_A": {"Yb": -0.09}, "moment_within_spheres_of_topmost_atoms_μB": {"Yb": 0.19}, "their_moment_within_spheres_in_the_crystal_μB": {"Yb": 0.32}}, "ground_state": {"method": "r²SCAN", "program": "dft", "energy_above_hull_meV_per_atom": 4, "magnetic_order": "antiferromagnetic", "kind_of_order_is_decided_in_this_method": false}, "notes_on_the_results": {"notes": ["The remaining notes are on the crystal's structure and ground state.", "The magnetic order is undecided, since the lowest states are too close to rank with confidence. DFT often gives a metal weak moments that the real one lacks, so this one's may not be real.", "Spin–orbit coupling takes the ground state's density of states at the Fermi level from 2.07 to 4.51 per eV per atom. So large a change may come from a sharp peak, and is then unreliable.", "Spin–orbit coupling takes the ground state's largest spin moment from 0.32 to 0.17 μB."]}, "run_times": {"this_property": ["The learned potential PET-OMat, first guess at the structure, which DFT may not use (16 atoms): 8 s on 4 vCPUs (AMD EPYC).", "The learned potential PET-OMat, screening and relaxations of candidate slabs, 3 runs (at most 96 atoms): from 42 s (1 face) to 3.4 min (14 faces) on 16 vCPUs (AMD EPYC), summing to 4.8 min.", "r²SCAN relaxation in a fixed cell, 3 runs (spin-polarised, cell with vacuum): from 2.1 min (32 atoms, 36 k-points, 4 steps) to 8.1 min (80 atoms, 16 k-points, 5 steps) on 16 vCPUs (AMD EPYC), summing to 12 min.", "r²SCAN single point, 6 runs (spin-polarised): from 85 s (16 atoms, 9×9×9 k-mesh) to 8.0 min (80 atoms, 30 k-points, cell with vacuum) on 16 vCPUs, summing to 27 min.", "Together these used 12 vCPU-hours.", "These runs were for 3 cuts of its faces together."]}}